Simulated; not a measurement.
{"formula": "Ca4PtGa3", "space_group": "Pmm2", "property": "orbital make-up of the electronic states", "method": {"name": "r²SCAN, with Löwdin's projections of the states", "program": "our DFT code", "known_error": "In our tests on 61 crystals, our DFT code and VASP agreed within 0.05 eV on a centre and 1 point on a share nine times in ten, but another choice of orbitals often changes a share by 10 to 60% of itself, and typically moves a centre by 0.1 eV, or by 0.3 for an early metal's d and 0.7 for a metal's p."}, "notes": ["Our DFT code projects the states on free atoms' orbitals, made orthogonal by Löwdin's method, and our own script averages over energy, so counts and shares are approximate.", "A shell's centre is the mean energy of the middle 80% of its filled states, over all its element's atoms, and its marks are the means around their 10% and 90% points. Its count includes its share of the bonds, so a formally empty shell has one too.", "Energies are from the Fermi level, and states are counted down to −12 eV, or −17 for Ga 4s and Ga 4p. A shell may have gaps between its marks, so its centre is a mean and needn't be a level. Weight in a distant band can pull a mark far out, and the centre too.", "Densities of states are of both spins, and are converged to about 5%, except beside narrow peaks and in dips. Those at the Fermi level are averaged over about 0.1 eV, so beside a steep edge they take in its tail.", "The rest of the states lies in shells that aren't named, such as most elements' outer s, or in no orbital, as between the atoms. Most metals' empty p shells aren't projected on, so their neighbours' counts and shares take in part of that weight.", "The empty d shell of Ca is projected on for the shares, and not for the counts.", "The d shell of Ca is wide enough to take in part of the neighbours' states, so its weight at the Fermi level can be too high.", "These states are calculated without spin–orbit coupling, which would split Pt 5d."], "structure": {"cell": {"a": 4.233, "b": 4.323, "c": 11.084}, "sites": [["Ca", "1a", 0, 0, 0], ["Ca", "1b", 0, 0.5, 0.2962], ["Ca", "1c", 0.5, 0, 0.5157], ["Ca", "1d", 0.5, 0.5, 0.7954], ["Pt", "1a", 0, 0, 0.7099], ["Ga", "1b", 0, 0.5, 0.5946], ["Ga", "1c", 0.5, 0, 0.22], ["Ga", "1d", 0.5, 0.5, 0.0835]], "relaxed_in": "r²SCAN", "starting_structure": "a calculated one from the Alexandria database"}, "values": {"filled_shells": {"Pt 5d": {"electrons_per_atom": 9.3, "centre_eV": -3.32, "lower_mark_eV": -4.0, "upper_mark_eV": -2.3}, "Ga 4s": {"electrons_per_atom": 1.4, "centre_eV": -6.1, "lower_mark_eV": -7.9, "upper_mark_eV": -2.3}, "Ga 4p": {"electrons_per_atom": 2.9, "centre_eV": -1.82, "lower_mark_eV": -4.9, "upper_mark_eV": -0.3}}, "states_at_the_fermi_level_per_eV_per_atom": 0.56, "mean_states_per_eV_per_atom_in_ranges_from_the_fermi_level": {"−1.5 to 0 eV": 0.53, "−0.3 to 0 eV": 0.54, "0 to 0.3 eV": 0.6, "0 to 1.5 eV": 0.61}, "shares_at_the_fermi_level_percent": {"Ga 4p": 47, "Ca 3d": 33, "Pt 5d": 4, "Ga 4s": 2, "the rest": 14}, "states_at_the_fermi_level_per_eV_per_atom_of_its_element": {"Ca 3d": 0.36, "Pt 5d": 0.19, "Ga 4s": 0.029, "Ga 4p": 0.7}}, "ground_state": {"method": "r²SCAN", "program": "our DFT code", "energy_above_hull_meV_per_atom": 27, "magnetic_order": "none"}, "notes_on_the_results": {"notes": ["Within 1.5 eV of the Fermi level the density of states, per eV and atom and averaged over about 0.1 eV, is highest (0.70) at −0.60 eV. Within 1.5 eV of the Fermi level it is lowest (0.38) at −1.30 eV."]}, "run_times": {"this_property": ["Our DFT code, r²SCAN single point with density of states, 2 runs (8 atoms, 288 k-points, 1,440-point k-mesh for the density of states): 39 to 45 s each on 16 vCPUs (AMD EPYC).", "Of these, the runs added for the analysis of the shells (methods run: r²SCAN) used 10 vCPU-minutes.", "Of these, the runs added for the analysis of the Fermi level (methods run: r²SCAN) used 12 vCPU-minutes.", "A calculation may also rest on runs that weren't added for it."]}}